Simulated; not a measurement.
{"formula": "Al5C3N", "space_group": "P6_3/mmc", "property": "point defect", "of": {"defect": "Si on N's site"}, "method": {"name": "r²SCAN supercell at one k-point, searched from several starting structures in PBEsol, relaxed in VASP, given its energies by single points in our DFT code, corrected for its size, and set against HSE06's band edges", "program": "VASP 6.6.1 for the supercells' structures, with our DFT code for their energies, our DFT code for the band edges and the permittivity, and pydefect 0.10.1 for the correction", "known_error": "Twenty-four acceptors' levels were 0.26 eV from measured ones on average, and mostly too deep; formation energies were 0.5 eV off for Schottky and Frenkel pairs, nearly all in halides, and a like calculation of neutral oxygen vacancies was 0.8 eV off. All those tests but the oxygen vacancies' had VASP's energies for the supercells, and not our DFT code's. The cells weren't relaxed again in our DFT code, which would usually change the energies only slightly."}, "notes": ["Charges from +3 to −1 were calculated, in a supercell of 126 atoms whose images lie 8.8 Å apart. There, at one mean-value k-point, away from Γ, VASP relaxed 13 defect structures with PBEsol, and then, with r²SCAN, the best at each charge that the defect held. A relaxation stops, often at its first step in the second functional, once it is predicted to gain under 4 meV more in the first or 8 meV in the second, and that gain is counted. One that runs out of steps may have up to 50 meV left. The size correction (after Kumagai and Oba) uses a static permittivity of 14 to 25 by axis.", "Aligned by the mean electrostatic potential, HSE06's valence-band top lies 0.53 eV below r²SCAN's, and its conduction-band bottom 0.05 eV below r²SCAN's, whose gap is 1.84 eV with the supercell's settings. Unless it is said below, a deep level stays put while those edges move, so its depth changes by that edge's shift.", "N₂ is taken as no richer than at 1000 K and 1 bar, and all else is at 0 K.", "The remaining notes are on the crystal's structure and ground state.", "A measured crystal that otherwise matches it is reported with a distortion to a lower symmetry, which the calculated one lacks.", "The gap in r²SCAN is typically 20 to 30% too narrow, by our tests."], "caution": "Some of these results are doubtful; see the notes after them.", "values": {"host_band_gap_eV": 2.32, "stable_charges": null, "transition_levels": [{"charges": "+3/+2", "above_valence_band_eV": null, "below_conduction_band_eV": null}, {"charges": "+2/+1", "above_valence_band_eV": null, "below_conduction_band_eV": null}, {"charges": "+1/0", "above_valence_band_eV": null, "below_conduction_band_eV": null}, {"charges": "0/-1", "above_valence_band_eV": null, "below_conduction_band_eV": null}], "formation_energy_with_fermi_level_at_valence_band_top_eV": {"+3": null, "+2": null, "+1": null, "0": null, "-1": 7.59}, "formation_energy_with_fermi_level_in_mid_gap_eV": null, "growth_for_these_energies": {"favours_the_defect": "most", "chemical_potentials_from_elements_at_0_K_eV": {"Si": -0.09, "N": -3.26}, "in_equilibrium_with": ["the phases into which the crystal would decompose, in its place", "elemental Al", "solid Al₄C₃ from the Materials Project", "solid SiC from the Materials Project"]}, "unpaired_electrons": {"+3": null, "+2": null, "+1": null, "0": 1, "-1": 0}}, "structure": {"cell": {"a": 3.328, "c": 20.806}, "sites": [["Al", "2c", "1/3", "2/3", 0.25], ["Al", "4e", 0, 0, 0.1541], ["Al", "4f", "1/3", "2/3", 0.0479], ["C", "2a", 0, 0, 0], ["C", "4f", "1/3", "2/3", 0.14], ["N", "2b", 0, 0, 0.25]], "relaxed_in": "r²SCAN", "starting_structure": "a measured one from the Crystallography Open Database"}, "ground_state": {"method": "r²SCAN", "program": "our DFT code", "energy_above_hull_meV_per_atom": 47, "magnetic_order": "none"}, "notes_on_the_results": {"notes": ["The formation energies and levels are from single points in our DFT code with r²SCAN, at the same k-point, on the structures that VASP relaxed: the perfect cell's and the defect's at charges of +3, +2, +1, 0 and −1, and also as the trapped electron distorts it. The elements' energies are our DFT code's too, as the chemical potentials are. The structures, the spins and the orbitals that decide which states count are VASP's. So are r²SCAN's own gap and band edges above.", "At a charge of −1, it has 5 Al at 2.19 to 2.30 Å, where N had 5 Al at 1.92 to 2.00 Å. At a charge of +1, it has 1 C at 2.06 Å and 4 Al at 2.18 to 2.35 Å, where N had 5 Al at 1.92 to 2.00 Å (of which 1 Al is now 2.66 Å away), and lies 0.7 Å off the site, and one Al atom has moved 0.9 Å away from the defect's site. At a charge of +2, with one unpaired electron and 65% of the atoms' spin on two Al, two C and one Si, it has 2 C at 2.12 to 2.15 Å and 4 Al at 2.27 to 2.45 Å, where N had 5 Al at 1.92 to 2.00 Å (of which 1 Al is now 3.06 Å away), and lies 1.0 Å off the site, and one Al atom has moved 1.1 Å away from the defect's site. At a charge of +3, it has 2 C at 1.97 Å and 3 Al at 2.22 to 2.38 Å, where N had 5 Al at 1.92 to 2.00 Å (of which 2 Al are now 2.59 to 3.38 Å away), and lies 1.2 Å off the site, and one Al atom has moved 1.1 Å away from the defect's site. At a charge of 0 the defect has the localised electron. 30% of its orbital is on one Si, with 27% in all on three C nearby. The Si's bond to C, of 2.06 Å, lengthens by 0.80 Å. A bond breaks between one C and one Si, which part from 2.06 to 2.86 Å.", "These energies put the crystal 47 meV per atom above its competing phases of other formulas, so it is taken as level with them, which narrows the chemical potentials' range or fixes them.", "These further numbers aren't settled. The distortion that traps the electron costs 0.76 eV, so that its light would peak at 0.97 eV.", "At a charge of 0 the electron is loosely trapped. In our tests such ones came out up to 1.1 eV deeper than in HSE06, so that charge's energy and levels aren't settled. That charge may be the lowest in mid-gap, so the energy there isn't settled.", "These numbers aren't settled, and are only for information. With the Fermi level at the valence-band top, the formation energy came out at 5.37 eV at a charge of 0. A localised carrier's energy is from an orbital of the distorted cell without it, and moves with its band edge from r²SCAN to HSE06.", "The charge +2 came out stable by no more than this method's error, so it may not be stable at all. Only the nearest neighbours are listed, so longer bonds may be left out.", "With two or more holes, this defect may have a lower structure than the search found, since the atoms around it can then bond or move in more ways than were tried. So the values that this is likeliest to change aren't given, and the others are for the structures that were found.", "The remaining notes are on the crystal's structure and ground state.", "The crystal's relaxation began in space group P6_3mc with 18 atoms in the primitive cell, and ended within 0.03 Å of the higher symmetry of space group P6_3/mmc."]}, "run_times": {"this_property": ["Our DFT code, r²SCAN single point, 8 runs: from 6 s (18 atoms, 98 k-points) to 94 s (126 atoms, 1 k-point, spin-polarised) on 4 vCPUs, summing to 5.5 min.", "Our DFT code, HSE06 single point with band energies (18 atoms, 98 k-points, bands at 1 k-point): 44 s on 16 vCPUs (AMD EPYC).", "Our DFT code, r²SCAN single point with band energies, 2 runs (18 atoms, 162 k-points): 10 s (bands at 4 k-points) and 10 s (bands at 17 k-points) on 4 vCPUs.", "Our DFT code, r²SCAN DFPT Γ-point phonons, permittivity and Born charges with their ground state (18 atoms, 128 k-points, further k-points of its own for the field's response): 25 s on 16 vCPUs (AMD EPYC).", "pydefect, finite-size charge corrections, 18 runs: 2 to 9 s each on 4 vCPUs, summing to 62 s.", "Its runs, timed or not, include those on the perfect crystal, and any on an element, but not those behind its hull of competing phases."]}}